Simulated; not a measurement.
{"material": "amorphous Ge₂₉Te₆₁Se₁₀", "family": "infrared chalcogenide glasses", "design": {"base": "Te", "second": "Ge", "second_percent": 29, "third": "Se", "third_percent": 10, "fourth": null, "fourth_percent": 0}, "nominal_atomic_percent": {"Ge": 29.0, "Se": 10.0, "Te": 61.0}, "method": "One cell of this glass, which learned potentials quenched from the melt and DFT then relaxed. One cell's values scatter about the glass's. The melts were cooled under a load, which was chosen to bring six trial glasses near their measured densities. So fast a quench leaves more disorder than a real glass has, and the composition may really crystallise or unmix. VASP then calculated the cells in r²SCAN+rVV10 at one k-point, without spin. A cell counts as relaxed if no force is over 0.15 eV/Å. A learned potential proposes how the ions follow a strain or a field, and directions in which it slides are pinned. That can leave one cell's modulus a fifth too high. The moduli are Voigt's averages, an upper bound. Neighbours are counted within 0.4 Å of the sum of their covalent radii but not across four-membered rings, and their means are over the atoms. The mean bond length averages each kind of bond's median. The formation energy is from the elements' crystals and molecules, whose runs had their own cutoff and k-meshes, with no correction. The electrons' responses are plain r²SCAN's. The spectrum is of independent electrons on a finer mesh, with the empty bands raised by HSE06's shift. Tauc's line is fitted where α is 100,000 to 400,000 per cm. The index is at 1550 nm, from that spectrum alone. The index leaves out the defects' absorption, below the Tauc gap or under 0.25 eV in r²SCAN. A nearly gapless cell's index can be a fifth from the others'.", "check_against_measurements": {"summary": "Against measurements on chalcogenide films and glasses, this method's mean error, and its root-mean-square error in a change, were: density 3% low and 4% (32 cases, and 1 with no value); Young's modulus 14% low and 20% (32 cases); index 7% high and 11% (18 cases); dielectric constant κ 4% high and 24% (8 cases, and 2 with no value); Tauc gap 22% low and 29% (27 cases). Over amorphous materials of all sorts, they were 1% high and 2% for 50 bond lengths, and 1% high and 13% for 53 coordination numbers. Between like materials the Tauc gap did no better than predicting no change. There were too few cases to judge dielectric constant κ. No formation energy or thermal conductivity was compared.", "properties": {"density": {"bar": "met", "least_change_taken_as_resolved": "10%"}, "Young's modulus": {"bar": "missed, with an error in a change of 20%, against a bar of 13% and 44% for predicting no change", "least_change_taken_as_resolved": "22%"}, "refractive index": {"bar": "missed, with an error in a change of 11%, against a bar of 3.5% and 22% for predicting no change", "least_change_taken_as_resolved": "13%"}, "mean bond length": {"bar": "missed, with an error in a change of 2.7% among films, against a bar of 2% and 22% for predicting no change", "least_change_taken_as_resolved": "4%"}, "mean coordination number": {"bar": "missed, with an error in a change of 13% (15% among films), against a bar of 10% and 69% for predicting no change", "least_change_taken_as_resolved": "17%"}}, "failed": {"Tauc gap, between like materials": "an error in a change of 29%, against a bar of 9% and 24% for predicting no change"}}, "atoms_in_the_cell": {"Ge": 29, "Se": 10, "Te": 61}, "density_g_per_cm3": 5.291, "youngs_modulus_gpa": 19.585, "mean_coordination": 2.68, "mean_bond_length_angstrom": 2.649, "formation_energy_ev_per_atom": 0.029, "static_dielectric_constant": 22.604, "refractive_index": 4.196, "tauc_gap_ev": 0.656, "bulk_modulus_gpa": 16.53, "shear_modulus_gpa": 7.518, "electronic_dielectric_constant": 14.006, "hse06_gap_between_levels_at_gamma_ev": 0.797, "failures": [], "structure_from_the_learned_potential": {"cubic_cell_side_angstrom": 14.889, "positions_angstrom": {"Ge": [[10.88, 10.144, 5.074], [1.66, 8.166, 3.499], [8.307, 9.204, 2.853], [3.51, 9.911, 7.146], [3.781, 5.347, 1.716], [3.094, 6.535, 7.053], [13.882, 12.968, 0.189], [1.486, 7.707, 10.61], [3.432, 0.796, 8.844], [2.533, 12.368, 2.583], [8.269, 12.833, 3.413], [12.174, 12.978, 7.939], [1.51, 0.278, 14.857], [14.713, 4.619, 9.795], [6.874, 7.933, 8.277], [6.721, 2.892, 14.351], [8.658, 9.342, 12.195], [11.57, 11.557, 11.122], [6.558, 0.488, 5.3], [12.442, 2.889, 8.3], [0.103, 10.552, 11.006], [6.282, 5.859, 9.657], [11.118, 11.175, 1.075], [6.643, 3.276, 11.809], [10.234, 3.52, 14.365], [3.682, 3.339, 8.991], [4.119, 13.58, 11.403], [9.951, 0.86, 7.383], [0.57, 12.871, 9.863]], "Se": [[3.476, 7.656, 9.261], [6.35, 14.208, 3.234], [13.931, 2.449, 10.325], [14.593, 8.702, 9.451], [10.223, 2.381, 9.17], [0.822, 5.642, 11.666], [10.734, 8.846, 2.985], [11.622, 13.395, 14.791], [8.231, 4.522, 0.346], [13.096, 10.387, 12.507]], "Te": [[10.286, 5.23, 3.411], [13.958, 7.206, 3.241], [11.846, 4.024, 5.319], [3.889, 11.739, 4.969], [10.19, 8.073, 10.476], [6.317, 13.932, 7.434], [12.424, 0.391, 6.586], [13.332, 6.224, 6.172], [2.091, 6.584, 0.144], [9.376, 11.803, 12.458], [4.102, 14.663, 0.287], [4.329, 3.017, 0.558], [11.397, 7.256, 14.664], [5.145, 7.186, 13.985], [8.319, 11.568, 1.181], [9.544, 1.468, 12.856], [12.493, 5.721, 8.947], [13.168, 1.692, 13.928], [3.559, 10.34, 1.003], [1.17, 13.901, 6.023], [11.038, 10.263, 8.896], [7.91, 0.622, 0.025], [0.475, 10.745, 3.395], [8.186, 10.854, 5.154], [2.756, 0.739, 3.984], [1.322, 8.472, 6.193], [4.458, 12.341, 13.736], [11.629, 5.186, 12.893], [8.346, 5.132, 11.049], [1.95, 9.381, 12.51], [0.784, 0.742, 8.14], [0.027, 14.549, 2.076], [6.69, 14.033, 11.171], [3.195, 12.151, 9.435], [14.266, 10.421, 0.848], [14.591, 11.819, 7.48], [5.689, 4.335, 7.573], [4.72, 2.316, 5.148], [8.625, 2.067, 5.458], [2.714, 5.059, 4.125], [1.484, 4.387, 7.783], [6.621, 1.511, 9.799], [0.819, 2.731, 14.074], [9.02, 13.362, 7.853], [1.162, 3.08, 3.017], [12.38, 13.91, 10.442], [11.84, 2.578, 1.317], [4.836, 9.599, 3.35], [11.919, 12.223, 3.514], [14.66, 5.326, 1.328], [6.756, 10.376, 9.174], [6.083, 9.378, 11.703], [5.406, 8.097, 6.096], [4.386, 4.716, 11.287], [8.065, 6.247, 4.774], [0.495, 13.614, 13.039], [9.185, 7.192, 7.24], [5.87, 6.893, 1.753], [8.747, 7.954, 14.408], [2.864, 0.943, 11.475], [10.276, 14.4, 3.856]]}}, "structure_relaxed_by_dft": {"cubic_cell_side_angstrom": 14.966, "positions_angstrom": {"Ge": [[10.938, 10.309, 5.071], [1.579, 8.379, 3.485], [8.403, 9.325, 2.741], [3.614, 10.05, 7.131], [3.887, 5.408, 1.74], [3.079, 6.664, 7.062], [13.875, 13.106, 0.223], [1.437, 7.57, 10.67], [3.822, 1.065, 9.133], [2.378, 12.301, 2.733], [8.304, 12.998, 3.411], [12.244, 13.333, 8.017], [1.48, 0.27, 0.036], [14.904, 4.418, 9.883], [6.931, 8.029, 8.206], [6.696, 2.957, 14.467], [8.651, 9.338, 12.217], [11.661, 11.592, 11.206], [6.578, 0.442, 5.312], [12.334, 2.831, 8.705], [0.063, 10.46, 11.014], [6.47, 6.004, 9.688], [11.129, 11.236, 0.929], [6.631, 3.349, 11.914], [10.258, 3.616, 14.464], [3.806, 3.582, 9.131], [4.109, 13.629, 11.511], [10.094, 0.963, 7.15], [0.583, 12.836, 9.907]], "Se": [[3.43, 7.673, 9.331], [6.312, 14.273, 3.216], [13.968, 2.285, 10.467], [14.513, 8.446, 9.596], [10.023, 2.427, 9.066], [0.874, 5.476, 11.761], [10.804, 8.923, 3.044], [11.617, 13.501, 14.802], [8.244, 4.53, 0.437], [13.184, 10.438, 12.619]], "Te": [[10.377, 5.415, 3.369], [14.004, 7.158, 3.128], [11.967, 4.044, 5.086], [3.982, 11.838, 5.034], [10.256, 8.092, 10.52], [6.533, 13.959, 7.441], [12.836, 0.801, 6.852], [13.683, 6.155, 5.804], [2.104, 6.506, 0.135], [9.41, 11.798, 12.464], [4.029, 14.538, 0.361], [4.455, 2.979, 0.841], [11.44, 7.389, 14.804], [5.281, 7.209, 13.994], [8.39, 11.719, 1.162], [9.517, 1.611, 12.879], [12.763, 5.497, 8.822], [13.175, 1.715, 14.062], [3.249, 10.148, 1.246], [1.131, 13.908, 6.068], [11.235, 10.198, 9.026], [7.898, 0.665, 14.874], [0.177, 10.798, 3.547], [8.223, 10.946, 5.086], [2.727, 0.663, 4.138], [1.334, 8.646, 6.276], [4.113, 12.281, 13.799], [11.711, 5.304, 13.062], [8.433, 5.123, 11.17], [1.892, 9.253, 12.568], [0.655, 0.639, 8.172], [14.873, 14.679, 2.102], [6.704, 14.03, 11.162], [3.221, 12.125, 9.543], [14.458, 10.576, 0.839], [14.457, 11.832, 7.591], [5.822, 4.427, 7.645], [4.65, 2.176, 5.402], [8.583, 2.115, 5.317], [2.808, 5.115, 4.129], [1.599, 4.396, 7.86], [6.556, 1.495, 9.859], [0.764, 2.723, 14.162], [9.363, 13.437, 7.617], [1.248, 3.067, 3.111], [12.455, 13.983, 10.597], [11.865, 2.647, 1.334], [5.075, 9.849, 3.285], [11.893, 12.357, 3.388], [14.837, 5.175, 1.265], [6.8, 10.424, 9.154], [6.075, 9.36, 11.678], [5.413, 8.091, 6.082], [4.532, 5.037, 11.33], [8.07, 6.193, 4.744], [0.41, 13.737, 13.16], [9.195, 7.074, 7.208], [5.922, 7.042, 1.756], [8.765, 7.99, 14.454], [3.018, 1.031, 11.684], [10.344, 14.603, 3.698]]}}, "run_times": ["melt and quench on a learned NEP in LAMMPS, and an anneal on PET-MAD-S 1.6, 6 runs (100 atoms): 1,064 to 1,222 s each on 4 vCPUs (AMD EPYC).", "r²SCAN+rVV10 relaxation in VASP, 6 runs (100 atoms): 742 to 3,798 s each on 16 vCPUs (AMD EPYC, Intel Xeon).", "r²SCAN response to a field in VASP, 2 runs (100 atoms): 2,507 to 3,152 s each on 16 vCPUs (AMD EPYC, Intel Xeon).", "r²SCAN+rVV10 force constants in VASP, 2 runs (100 atoms): 633 to 1,045 s each on 16 vCPUs (Intel Xeon).", "r²SCAN+rVV10 elastic constants in VASP, 6 runs (100 atoms): 804 to 1,500 s each on 16 vCPUs (AMD EPYC, Intel Xeon).", "HSE06 levels in VASP, 4 runs (100 atoms): 261 to 283 s each on 16 vCPUs (AMD EPYC, Intel Xeon).", "r²SCAN optical spectrum in VASP, 4 runs (100 atoms): 450 to 859 s each on 16 vCPUs (AMD EPYC, Intel Xeon).", "r²SCAN response to a field in VASP, with no result, 2 runs: 112 to 7,252 s each on 16 vCPUs (AMD EPYC, Intel Xeon)."]}